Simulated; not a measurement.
{"formula": "Zr3O3N2", "space_group": "Cm", "property": "piezoelectric response", "method": {"name": "r²SCAN, from the Berry phases and stresses of strained cells, the Born charges and the vibrations at Γ, at 0 K", "program": "dft", "known_error": "In our tests of r²SCAN on three crystals like wurtzite, d₃₃ was 2 to 20% from the measured one, and a soft crystal's coefficients, or those whose electrons' and atoms' parts largely cancel, can be much further off."}, "notes": ["The coefficients are the independent ones of one domain, in Voigt's notation, with x along a and y in the plane of a and b. e is for a held strain, and d for a free crystal. Both change sign in the inverted crystal.", "The remaining notes are on the crystal's structure and ground state.", "The gap in r²SCAN is typically 20 to 30% too narrow, by our tests."], "caution": "The crystal's structure or ground state is in some doubt; see the notes after the results.", "structure": {"cell": {"a": 10.695, "b": 4.01, "c": 10.71, "beta": 90.59}, "sites": [["Zr", "2a", 0, 0, 0], ["Zr", "2a", 0.0063, 0, 0.3839], ["Zr", "2a", 0.045, 0, 0.6924], ["Zr", "2a", 0.6716, 0, 0.193], ["Zr", "2a", 0.7194, 0, 0.5], ["Zr", "2a", 0.7266, 0, 0.8834], ["O", "2a", 0.1098, 0, 0.1952], ["O", "2a", 0.171, 0, 0.8634], ["O", "2a", 0.6166, 0, 0.7005], ["O", "2a", 0.8183, 0, 0.3289], ["O", "2a", 0.8206, 0, 0.0631], ["O", "2a", 0.9075, 0, 0.5561], ["N", "2a", 0.1601, 0, 0.5226], ["N", "2a", 0.565, 0, 0.3633], ["N", "2a", 0.5686, 0, 0.0188], ["N", "2a", 0.9092, 0, 0.8292]], "relaxed_in": "r²SCAN", "starting_structure": "a calculated one from the Materials Project"}, "values": {"largest_longitudinal_e_C_per_m2": 0.51, "largest_longitudinal_d_pC_per_N": 1.9, "largest_shear_d_pC_per_N": 2.5, "size_of_hydrostatic_d_pC_per_N": 1.6, "largest_longitudinal_g_mV_m_per_N": 10.1, "largest_thickness_coupling_k2_percent": 0.5, "largest_shear_thickness_coupling_k2_percent": 0.3, "largest_clamped_film_e31f_C_per_m2": 0.26, "largest_harvesting_figure_GPa": 0.37, "e_C_per_m2": {"e11": -0.01, "e12": -0.16, "e13": -0.21, "e15": -0.02, "e24": -0.14, "e26": -0.07, "e31": -0.14, "e32": -0.23, "e33": -0.39, "e35": -0.18}, "d_pC_per_N": {"d11": 0.4, "d12": -0.5, "d13": -0.6, "d15": -0.3, "d24": -1.4, "d26": -2.1, "d31": 0.1, "d32": -0.3, "d33": -1.2, "d35": -2.3}, "elastic_constants_GPa": {"C11": 322, "C12": 148, "C13": 97.0, "C22": 296, "C23": 124, "C33": 304, "C44": 96.9, "C55": 80.5, "C66": 32.9, "C15": 4.3, "C25": -0.4, "C35": -6.0, "C46": -0.3}}, "ground_state": {"method": "r²SCAN", "program": "dft", "energy_above_hull_meV_per_atom": 37, "magnetic_order": "none"}, "notes_on_the_results": {"notes": ["The longitudinal e is largest in size along (x, y, z) = (0.39, 0.00, 0.92), at −0.51 C/m². Of that, +0.20 comes from the electrons with the atoms held, and −0.71 from the atoms' shifts.", "A plate's most nearly longitudinal thickness vibration has a coupling k² of up to 0.5%, with the plate's normal along (x, y, z) = (0.47, 0.00, 0.88). Along it, the static permittivity with the cell held is 21.7, and the stiffness against stretching is 283 GPa. A shear thickness vibration's k² is up to 0.3%, with the normal along (x, y, z) = (0.85, 0.00, 0.53). Its motion is along (x, y, z) = (−0.45, 0.00, 0.89), with an e of 0.20 C/m² in size and a stiffness at zero field of 96.9 GPa. The static permittivity along that normal is 17.2.", "In a film that its substrate holds in the plane, the transverse coefficient e₃₁,f, which is the charge on its faces for a stretch in the plane, is up to 0.26 C/m² in size, with the film's normal along (x, y, z) = (−0.52, 0.00, 0.85). With that normal, e₃₁,f is −0.26 C/m² for a stretch along (x, y, z) = (0.85, 0.00, 0.52), against −0.10 for one across that. Of the −0.26, +0.22 comes from the electrons with the atoms held, and −0.48 from the atoms' shifts. The harvesting figure e₃₁,f²/ε is up to 0.37 GPa, with the normal along (x, y, z) = (0.99, 0.00, 0.13), where e₃₁,f is 0.22 C/m² in size and the film's relative permittivity is 15.5.", "In size, the largest longitudinal d is 1.9 pC/N, along (x, y, z) = (0.41, 0.00, 0.91). The largest voltage coefficient g of a plate with electrodes on its faces, which is d over the free crystal's permittivity, both along its normal, is 10.1 mV m/N, along (x, y, z) = (0.47, 0.57, 0.68). The largest shear coefficient of any cut is 2.5 pC/N in size, with the field along b, and the shear in a plane that contains the field. The hydrostatic coefficient, which is the polarisation that an equal pressure on all sides gives, is 1.6 pC/N in size.", "The remaining notes are on the crystal's structure and ground state.", "Another structure of this formula, one from the Materials Project in space group Cm too but with its atoms arranged differently, lies 34 meV per atom below the crystal."]}, "run_times": {"this_property": ["r²SCAN DFPT Γ-point phonons, permittivity and Born charges with their ground state (16 atoms, 48 k-points, further k-points of its own for the field's response): 50 s on 16 vCPUs (AMD EPYC).", "r²SCAN single point with Berry-phase polarisation, 5 runs (16 atoms, 108 k-points): 25 to 28 s each on 4 vCPUs (AMD EPYC), summing to 2.2 min.", "r²SCAN single point with Berry-phase polarisation, 4 runs (16 atoms, 108 k-points): 12 to 15 s each on 16 vCPUs (AMD EPYC), summing to 52 s.", "Together these used 36 vCPU-minutes."]}}